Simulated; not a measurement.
{"title": "SiHCl₃(g) → SiHCl₂* + Cl*, at whichever two nearby dimer atoms give the lowest path (bare Si and bare Si) on Si(001)-2×1, strained by −1.5% in its plane", "sort": "dissociative adsorption", "process": "epitaxy on Si from the vapour, or its doping, pretreatment or contamination", "equation": "SiHCl₃(g) → SiHCl₂* + Cl*", "surface": "Si(001)-2×1, strained by −1.5% in its plane: rows of dimers, eight to a cell. It is clean. The site is whichever two nearby dimer atoms give the lowest path (Si and Si), which are bare. In the equation, * marks a group on the surface.", "molecules": ["trichlorosilane"], "series": [{"series": "dissociative adsorption, as the strain changes (reaction: SiHCl₃(g) → SiHCl₂* + Cl*; crystal: Si; face: (001)-2×1; cover of the other sites: none; at whichever two nearby dimer atoms give the lowest path (bare Si and bare Si))", "what_changes": "the strain", "here": "strained by −1.5% in its plane"}, {"series": "dissociative adsorption, as the reaction changes (crystal: Si; face: (001)-2×1; cover of the other sites: none; strain: strained by −1.5% in its plane; at whichever two nearby dimer atoms give the lowest path (bare Si and bare Si))", "what_changes": "the reaction", "here": "SiHCl₃(g) → SiHCl₂* + Cl*"}, {"series": "dissociative adsorption, as the crystal changes (reaction: SiHCl₃(g) → SiHCl₂* + Cl*; face: (001)-2×1; cover of the other sites: none; site: whichever two nearby dimer atoms give the lowest path; strain: strained by −1.5% in its plane)", "what_changes": "the crystal", "here": "Si, at whichever two nearby dimer atoms give the lowest path (bare Si and bare Si)"}], "method": {"slab": "The slab has 7 atomic layers, and was built, before its strain, at the bulk's r²SCAN+rVV10 lattice constants. Its lowest two layers are held, as is the underside's ending of H. The top's reconstruction and cover were chosen, and weren't tested against others. For this record DFT relaxed all but the 64 held atoms of the slab's 144 (Si₁₁₂H₃₂), in a periodic cell of 15.14 by 15.14 Å at 90° (2.29 nm²) that is 27.5 Å high.", "dft": "Plane-wave PAW DFT in our DFT code, with a cutoff of 510 eV (around which the plane waves fade out), the single k-point (0.25, 0.25), Gaussian smearing of 0.02 eV and a dipole correction. Each gas is one molecule in a box, at the same cutoff. Structures were converged on r²SCAN+rVV10's own forces, to 0.03 eV/Å unless a doubt says otherwise, by our optimiser, in which a learned potential only chooses the next point. Each energy is then a single point with a search for lower electronic states, magnetic ones included. The values in HSE06-D3(BJ), rev-vdW-DF2 and RPBE are such single points on r²SCAN+rVV10's structures, and not those methods' own minima or saddles. RPBE has no dispersion term, so can put a state that dispersion binds, as it does a large adsorbed molecule, far too high.", "search": "Paths were searched with the potential PET-MAD (PET-MAD-S 1.6, learned from r²SCAN without spin), with D3(BJ) added. From 10 choices of reacting atoms it relaxed 112 poses with the bonds half made, tried to climb from 16 of them to saddles, and drove the bonds from 10 other starts, and found 6 paths, repeats included. The choices were of these sorts: the two halves go to the two atoms of one dimer; the two halves go to neighbouring atoms of two dimers in one row; the two halves go to facing atoms of two dimer rows; the two halves go to opposite ends of two neighbouring dimers. 5 of the lowest paths were then tried in DFT. The record gives one that runs downhill from the gas if there is one, and otherwise the lowest, preferring those without side reactions. Each saddle has a negative curvature in DFT, and was followed down on both sides. A lower path, or another reaction altogether, may exist. Any barrier between the gas and the path's start wasn't searched for in DFT.", "zero_point_terms": "They are harmonic, from the vibrations of 11 atoms at and around the reacting bonds, with all the others held. Each is for r²SCAN+rVV10's own states, and needn't suit a method whose value is between others.", "warnings": "The optimiser's points go through the program's interface for dynamics, which can warn of a trajectory's energy whenever the search jumps to an unrelated structure. A real change of electronic state at a given structure shows against its single point, and is then listed as a doubt."}, "known_errors": ["This sort of step missed our check against measurements. Against 3 measured activation energies of hydrides' and HCl's sticking on Si(001) and Ge(001), with zero-point terms added and the lowest of our mechanisms for each, r²SCAN+rVV10 was off by 0.33 eV on average (98% of their mean size), and too low in each. On the same structures the error was 0.26 eV (77%) in HSE06-D3(BJ), 0.21 eV (62%) in rev-vdW-DF2, 0.19 eV (57%) in RPBE. An apparent activation energy of sticking is only a rough measure of the saddle's energy from the gas.", "In 94 random steps of this kind, a second search with two to four times the tries found a path more than 0.1 eV lower, or one with no barrier, in 6, where barriers averaged 1.0 eV. Six slower ones hadn't ended, and neither search can find a mechanism that wasn't among its routes.", "On our structures, mostly of non-metals, VASP's single points repeated 133 of r²SCAN+rVV10's barriers to 0.008 eV on average (1% of their mean size), and 159 reaction energies to 0.012 eV (1%). A finer k-mesh moved such values by under 0.01 eV on average (under 1%), and by 0.17 eV at most.", "Energies are electronic ones, extrapolated to no smearing, with no zero-point, thermal or entropy terms and no spin–orbit coupling. They hold for this slab and coverage, and the slab's size wasn't varied for this case."], "reacting_bonds": {"site_and_mechanism": "the two halves go to the two atoms of one dimer", "bonds_to_form": ["Si145–Si12", "Cl146–Si11"], "bonds_to_break": ["Si145–Cl146"]}, "outcome": "One saddle was found on the path.", "values": [{"quantity": "barrier", "definition": "The energy of the saddle less that of the path's start.", "eV": {"r²SCAN+rVV10": 0.16, "HSE06-D3(BJ)": 0.12, "rev-vdW-DF2": 0.18, "RPBE": 0.25}, "agreement": "The slab's 3 methods with dispersion span 0.06 eV, or 38% of r²SCAN+rVV10's value.", "zero_point_term_to_add_eV": {"r²SCAN+rVV10": -0.01}}, {"quantity": "saddle's energy from the gas", "definition": "The energy of the saddle less that of the reactants apart. It's negative where the saddle lies below the gas's level.", "eV": {"r²SCAN+rVV10": -0.24, "HSE06-D3(BJ)": -0.44, "rev-vdW-DF2": -0.22, "RPBE": 0.41}, "agreement": "The slab's 3 methods with dispersion agree on the sign, and span 0.22 eV, or 92% of r²SCAN+rVV10's value. RPBE, without dispersion, has the opposite sign to r²SCAN+rVV10.", "zero_point_term_to_add_eV": {"r²SCAN+rVV10": 0.0}}, {"quantity": "reverse barrier", "definition": "The energy of the saddle less that of the path's end.", "eV": {"r²SCAN+rVV10": 2.18, "HSE06-D3(BJ)": 2.21, "rev-vdW-DF2": 2.05, "RPBE": 1.88}, "agreement": "The slab's 3 methods with dispersion span 0.16 eV, or 7% of r²SCAN+rVV10's value.", "zero_point_term_to_add_eV": {"r²SCAN+rVV10": -0.02}}, {"quantity": "largest rise", "definition": "Each method's own largest rise from one state to a later one, between the reactants and the products, among the states that it calculated. In r²SCAN+rVV10 it's from the path's start to the saddle.", "eV": {"r²SCAN+rVV10": 0.16, "HSE06-D3(BJ)": 0.12, "rev-vdW-DF2": 0.18, "RPBE": 0.41}, "agreement": "The slab's 3 methods with dispersion span 0.06 eV, or 38% of r²SCAN+rVV10's value.", "zero_point_term_to_add_eV": {"r²SCAN+rVV10": -0.01}}, {"quantity": "adsorption energy", "definition": "The energy of the path's start less that of the reactants apart. It's negative where the gas binds, before it reacts. Only places near the reacting sites were searched.", "eV": {"r²SCAN+rVV10": -0.41, "HSE06-D3(BJ)": -0.56, "rev-vdW-DF2": -0.4, "RPBE": 0.16}, "agreement": "The slab's 3 methods with dispersion agree on the sign, and span 0.16 eV, or 39% of r²SCAN+rVV10's value. RPBE, without dispersion, has the opposite sign to r²SCAN+rVV10.", "zero_point_term_to_add_eV": {"r²SCAN+rVV10": 0.01}}, {"quantity": "reaction energy", "definition": "The energy of the path's end less that of the reactants apart. It's negative where the step releases energy. The product is the minimum in which this path ends, and may not be the lowest.", "eV": {"r²SCAN+rVV10": -2.42, "HSE06-D3(BJ)": -2.65, "rev-vdW-DF2": -2.27, "RPBE": -1.47}, "agreement": "The slab's 3 methods with dispersion agree on the sign, and span 0.38 eV, or 16% of r²SCAN+rVV10's value. RPBE, without dispersion, has the same sign as r²SCAN+rVV10.", "zero_point_term_to_add_eV": {"r²SCAN+rVV10": 0.03}}], "rate_constants": {"about": "log₁₀ of rates in s⁻¹ over one saddle at one site, by harmonic transition-state theory. Each takes its method's energies, and r²SCAN+rVV10's quantum vibrations of the atoms that the zero-point terms cover, with those under 50 cm⁻¹ raised to that. The spread is that of the methods with dispersion. It isn't the whole error, since tunnelling, other paths, anharmonic motion and the other atoms' entropy are left out. None is given where a barrier is too low for the theory, or from a molecule that the method binds by under 3kT. They haven't been checked against measurements, and aren't rates of growth or etching.", "tables": [{"of": "From the gas over the saddle. It's for a free site and an ideal gas at 1 Torr, and holds while adsorbed molecules mostly desorb again. None is given where they would mostly fill the site.", "rates": [{"celsius": 400, "log10_per_second": {"r²SCAN+rVV10": 2.2, "HSE06-D3(BJ)": 3.7, "rev-vdW-DF2": 2.1, "RPBE": -2.7}, "spread_in_decades": 1.6}, {"celsius": 600, "log10_per_second": {"r²SCAN+rVV10": 2.0, "HSE06-D3(BJ)": 3.2, "rev-vdW-DF2": 1.9, "RPBE": -1.7}, "spread_in_decades": 1.3}, {"celsius": 800, "log10_per_second": {"r²SCAN+rVV10": 2.0, "HSE06-D3(BJ)": 2.9, "rev-vdW-DF2": 1.9, "RPBE": -1.1}, "spread_in_decades": 1.0}, {"celsius": 1000, "log10_per_second": {"r²SCAN+rVV10": 1.9, "HSE06-D3(BJ)": 2.7, "rev-vdW-DF2": 1.8, "RPBE": -0.7}, "spread_in_decades": 0.9}]}, {"of": "From the path's start over the saddle. The molecule can desorb instead, so this doesn't rank gases by how readily they react.", "rates": [{"celsius": 400, "log10_per_second": {"r²SCAN+rVV10": 10.6, "HSE06-D3(BJ)": 10.9, "rev-vdW-DF2": 10.5, "RPBE": null}, "spread_in_decades": 0.4}, {"celsius": 600, "log10_per_second": {"r²SCAN+rVV10": 10.8, "HSE06-D3(BJ)": 11.1, "rev-vdW-DF2": 10.8, "RPBE": null}, "spread_in_decades": 0.3}, {"celsius": 800, "log10_per_second": {"r²SCAN+rVV10": 11.0, "HSE06-D3(BJ)": 11.2, "rev-vdW-DF2": 11.0, "RPBE": null}, "spread_in_decades": 0.2}, {"celsius": 1000, "log10_per_second": {"r²SCAN+rVV10": 11.1, "HSE06-D3(BJ)": 11.3, "rev-vdW-DF2": 11.1, "RPBE": null}, "spread_in_decades": 0.2}]}, {"of": "Backwards from the path's end over the saddle.", "rates": [{"celsius": 400, "log10_per_second": {"r²SCAN+rVV10": -3.8, "HSE06-D3(BJ)": -4.1, "rev-vdW-DF2": -2.8, "RPBE": -1.6}, "spread_in_decades": 1.3}, {"celsius": 600, "log10_per_second": {"r²SCAN+rVV10": -0.1, "HSE06-D3(BJ)": -0.3, "rev-vdW-DF2": 0.7, "RPBE": 1.6}, "spread_in_decades": 1.0}, {"celsius": 800, "log10_per_second": {"r²SCAN+rVV10": 2.3, "HSE06-D3(BJ)": 2.1, "rev-vdW-DF2": 2.9, "RPBE": 3.6}, "spread_in_decades": 0.8}, {"celsius": 1000, "log10_per_second": {"r²SCAN+rVV10": 3.9, "HSE06-D3(BJ)": 3.7, "rev-vdW-DF2": 4.4, "RPBE": 5.0}, "spread_in_decades": 0.7}]}]}, "notes": ["A separate search over sites and conformers found no product of this equation alone that lies more than 0.05 eV below this path's.", "HSE06-D3(BJ)'s values are less sure, since the program warned of the surface before the step, the path's start, the saddle and the path's end (dispersion reference change)."], "states": {"about": "All of these are r²SCAN+rVV10's, unless a key names another method. An atom's number is its place in the cell, and a bonded neighbour is any atom within about 1.3 times the sum of the covalent radii, which at a saddle can be a mere contact. Energies count from the surface before the step, with any arriving gas far away. An imaginary wavenumber is from DFT's curvature along a direction that the optimiser's model gave, so its size is a lower limit. Stiff vibrations are the harmonic ones above 1300 cm⁻¹, of the atoms around the reacting bonds alone. Bader's charges are left out where their basins were doubtful, and on a slab with covalent bonds between like atoms, where their signs can mislead. Löwdin's are on another scale, and are too positive by the electrons that their orbitals miss, as their mean shows. A slab's gap and edges are those of the whole thin slab at its k-points, surface states and underside included, so they aren't the material's own. Those points omit Γ, so they can overstate even the slab's gap, and serve only to compare states. Where a molecule has no bound empty level, its LUMO is a state of its box. The dipole is the whole cell's, and is positive where its positive end is on top.", "in_order": [{"state": "the surface before the step", "is": "a minimum", "bonded_neighbours_Å": {"Si11": "Si27 2.32, Si23 2.32, Si12 2.34", "Si12": "Si11 2.34, Si24 2.38, Si28 2.38"}, "loewdin_charges_e": {"Si11": 0.25, "Si12": -0.12, "mean of all atoms": 0.04}, "gap_eV": {"r²SCAN+rVV10": 0.74, "HSE06-D3(BJ)": 1.13}, "band_edges_from_the_vacuum_eV": {"r²SCAN+rVV10": {"highest_filled": -5.41, "lowest_empty": -4.67}, "HSE06-D3(BJ)": {"highest_filled": -5.58, "lowest_empty": -4.45}}, "dipole_e_Å": -0.3}, {"state": "the arriving gas", "is": "a molecule of SiHCl₃", "lengths_Å": {"Si145–Cl146": 2.03}, "stiff_vibrations_per_cm": [2303], "bonded_neighbours_Å": {"Si145": "H149 1.47, Cl148 2.03, Cl146 2.03, Cl147 2.03", "Cl146": "Si145 2.03"}, "loewdin_charges_e": {"Si145": 1.09, "Cl146": -0.22, "mean of all atoms": 0.07}, "homo_lumo_gap_eV": {"r²SCAN+rVV10": 7.45, "HSE06-D3(BJ)": 8.21}}, {"state": "the path's start", "is": "a minimum", "energy_eV": -0.41, "lengths_Å": {"Si145–Si12": 3.85, "Cl146–Si11": 2.73, "Si145–Cl146": 2.08}, "stiff_vibrations_per_cm": [2321], "bonded_neighbours_Å": {"Si11": "Si27 2.33, Si23 2.33, Si12 2.38", "Si12": "Si11 2.38, Si28 2.38, Si24 2.38", "Si145": "H149 1.46, Cl147 2.02, Cl148 2.02, Cl146 2.08", "Cl146": "Si145 2.08"}, "loewdin_charges_e": {"Si11": 0.26, "Si12": -0.18, "Si145": 1.07, "Cl146": -0.13, "mean of all atoms": 0.04}, "gap_eV": {"r²SCAN+rVV10": 0.77, "HSE06-D3(BJ)": 1.16}, "dipole_e_Å": 0.0}, {"state": "the saddle", "is": "a saddle", "energy_eV": -0.24, "lengths_Å": {"Si145–Si12": 3.02, "Cl146–Si11": 2.39, "Si145–Cl146": 2.17}, "angles_deg": {"Cl146–Si145–Si12": 81, "Si145–Cl146–Si11": 104}, "imaginary_wavenumber_per_cm": 87, "stiff_vibrations_per_cm": [2294], "bonded_neighbours_Å": {"Si11": "Si27 2.33, Si23 2.33, Si12 2.37, Cl146 2.39", "Si12": "Si28 2.36, Si24 2.36, Si11 2.37", "Si145": "H149 1.46, Cl147 2.03, Cl148 2.06, Cl146 2.17", "Cl146": "Si145 2.17, Si11 2.39"}, "loewdin_charges_e": {"Si11": 0.28, "Si12": -0.18, "Si145": 0.99, "Cl146": -0.06, "mean of all atoms": 0.04}, "gap_eV": {"r²SCAN+rVV10": 0.78, "HSE06-D3(BJ)": 1.17}, "dipole_e_Å": -0.22}, {"state": "the path's end", "is": "a minimum", "energy_eV": -2.42, "lengths_Å": {"Si145–Si12": 2.33, "Cl146–Si11": 2.08, "Si145–Cl146": 4.08}, "stiff_vibrations_per_cm": [2242], "bonded_neighbours_Å": {"Si11": "Cl146 2.08, Si27 2.34, Si23 2.35, Si12 2.40", "Si12": "Si145 2.33, Si28 2.34, Si24 2.34, Si11 2.40", "Si145": "H149 1.48, Cl148 2.06, Cl147 2.07, Si12 2.33", "Cl146": "Si11 2.08"}, "loewdin_charges_e": {"Si11": 0.38, "Si12": -0.01, "Si145": 0.81, "Cl146": -0.23, "mean of all atoms": 0.04}, "gap_eV": {"r²SCAN+rVV10": 0.82, "HSE06-D3(BJ)": 1.2}, "dipole_e_Å": -0.35}]}, "structures": {"about": "Positions in Å of the reacting groups and the atoms that hold them, with the vacuum along +z. The slab is periodic in its plane, so two bonded atoms may be printed a cell apart. The minima and saddles are r²SCAN+rVV10's.", "the path's start": "Si11 8.50 7.57 14.72; Si12 10.78 7.56 15.40; Si23 7.68 5.57 13.87; Si24 11.25 5.79 13.88; Si27 7.68 9.58 13.87; Si28 11.26 9.35 13.89; Si145 8.61 7.45 18.58; Cl146 7.16 7.56 17.09; Cl147 9.53 9.24 18.72; Cl148 7.63 7.02 20.29; H149 9.54 6.38 18.22", "the saddle": "Si11 8.42 7.58 14.79; Si12 10.73 7.57 15.29; Si23 7.67 5.57 13.87; Si24 11.27 5.77 13.87; Si27 7.67 9.58 13.87; Si28 11.27 9.38 13.88; Si145 9.70 7.52 18.13; Cl146 7.80 7.55 17.09; Cl147 10.58 9.35 18.22; Cl148 8.89 7.30 20.01; H149 10.45 6.27 17.95", "the path's end": "Si11 8.20 7.58 15.04; Si12 10.60 7.59 15.05; Si23 7.68 5.61 13.88; Si24 11.27 5.70 13.84; Si27 7.67 9.55 13.87; Si28 11.25 9.45 13.80; Si145 11.57 7.82 17.16; Cl146 7.50 7.59 17.00; Cl147 13.56 7.27 17.05; Cl148 11.46 9.80 17.70; H149 10.98 7.03 18.26"}, "run_times": ["relaxations with the learned potential PET-MAD and D3(BJ) (144 atoms): 43 s on 8 vCPUs (AMD EPYC).", "r²SCAN+rVV10 relaxation in our DFT code, with the learned potential PET-MAD choosing the steps, 8 runs (144 to 149 atoms): 68 to 354 s each on 16 vCPUs (AMD EPYC, Intel Xeon).", "r²SCAN+rVV10 single point in our DFT code, with a search for lower electronic states, 11 runs (144 to 149 atoms): 152 to 546 s each on 16 vCPUs (AMD EPYC, Intel Xeon, Intel Xeon 6975P-C).", "search for the step's paths with the learned potential PET-MAD and D3(BJ) (149 atoms): 1,712 s on 16 vCPUs (Intel Xeon).", "r²SCAN+rVV10 relaxation of a molecule in our DFT code, with the learned potential PET-MAD choosing the steps (5 atoms): 15 s on 8 vCPUs (AMD EPYC).", "r²SCAN+rVV10 single point of a molecule in our DFT code, with a search for lower electronic states (5 atoms): 18 s on 8 vCPUs (AMD EPYC).", "r²SCAN+rVV10 search for saddles and their ends in our DFT code, with the learned potential PET-MAD choosing the steps (149 atoms): 1,530 s on 16 vCPUs (AMD EPYC).", "rev-vdW-DF2 single point of a molecule in our DFT code, with a search for lower electronic states (5 atoms): 12 s on 8 vCPUs (AMD EPYC).", "RPBE single point of a molecule in our DFT code, with a search for lower electronic states (5 atoms): 7 s on 8 vCPUs (AMD EPYC).", "HSE06-D3(BJ) single point of a molecule in our DFT code, with a search for lower electronic states (5 atoms): 16 s on 8 vCPUs (AMD EPYC).", "rev-vdW-DF2 single point in our DFT code, with a search for lower electronic states (144 atoms): 114 s on 16 vCPUs (Intel Xeon).", "RPBE single point in our DFT code, with a search for lower electronic states (144 atoms): 58 s on 16 vCPUs (AMD EPYC).", "HSE06-D3(BJ) single point in our DFT code, with a search for lower electronic states (144 atoms): 17 s on one H200.", "rev-vdW-DF2 single points on 3 structures in our DFT code, with a search for lower electronic states (149 atoms): 348 s on 16 vCPUs (AMD EPYC).", "RPBE single points on 3 structures in our DFT code, with a search for lower electronic states (149 atoms): 217 s on 16 vCPUs (AMD EPYC).", "HSE06-D3(BJ) single points on 3 structures in our DFT code, with a search for lower electronic states (149 atoms): 67 s on one H200.", "r²SCAN+rVV10 force constants by finite differences in our DFT code, 4 runs (144 to 149 atoms): 629 to 2,136 s each on 16 vCPUs (AMD EPYC, Intel Xeon).", "r²SCAN+rVV10 force constants by finite differences in our DFT code (5 atoms): 65 s on 8 vCPUs (AMD EPYC).", "search for the lowest product with the learned potential PET-MAD and D3(BJ) (149 atoms): 383 s on 16 vCPUs (AMD EPYC)."]}